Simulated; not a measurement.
{"conductor": "NiSi (MnP type)", "space_group": "Pnma (62)", "shape": "a free-standing (001) film with both faces ending in Si that, as cut, lies 0.59 Å above the next layer, of Ni", "atoms_in_the_bare_cut's_repeat": "Ni6Si6", "cover_on_the_upper_face": "O", "nominal_thickness_nm_at_r²SCAN's_lattice": 0.84, "series": ["The (001) films of NiSi (MnP type) with both faces ending in Si that, as cut, lies 0.59 Å above the next layer, of Ni, with O on the upper face", "Covers on the 0.84 nm (001) film of NiSi (MnP type) with both faces ending in Si that, as cut, lies 0.59 Å above the next layer, of Ni"], "about": "The ballistic conductance counts the channels that are open along the current, with the atoms at rest. It's the most that this perfect periodic structure could pass, with ideal contacts, and isn't a resistivity: a real line conducts far less once it's longer than a mean free path, and roughness can scatter its surface's states most.", "method": "Plane-wave PAW DFT in VASP, in r²SCAN, PBEsol and RPBE, at 450 eV, with the datasets O, Si and Ni, about 13 Å of vacuum and no dipole correction. The structure is r²SCAN's, and in PBEsol and RPBE it's scaled evenly to that method's own bulk volume, without being relaxed again. The self-consistent run, which gives the work function, has a Gaussian smearing of 0.06 eV, and k-points that span 60 Å or more. In its fixed potential we took the bands and their slopes at 934 k-points in r²SCAN, on a mesh that is 3 times as fine near the Fermi level. Our own script then continued each level linearly across its cell of that mesh, found the chemical potential at 300 K, and averaged the number of open channels over the electrons' energies. The bulk's values are calculated likewise, along the same direction. The nominal thickness is that of a layer that holds the conductor's atoms at the bulk's mean volume for an atom. The adsorption energy is over the bare film and half of a molecule of O2, at 0 K and with no zero-point energy, so a negative one binds. 1 fΩ m² is 10⁻¹⁵ Ω m², and one quantum is 77.5 µS.", "structure_found_by": "It's a flat cut through the crystal. It keeps r²SCAN's bulk lattice along its plane, in the shortest repeat. PBEsol relaxed all its atoms, both as cut and from a shaken start with no symmetry. The shaken one ended no lower, to within 5 meV, so r²SCAN then relaxed the other. Longer repeats and other packings weren't searched, so it needn't be the lowest form, and a real film might reconstruct or break up. One O atom in each repeat was then set on the upper face at 6 places in turn, and the whole film was shaken and relaxed in PBEsol. Those ended up to 1.58 eV apart, and r²SCAN relaxed the lowest, in any symmetry that it nearly had and that cost it no energy. Other coverages, other orders and starts beneath the face weren't tried. The cover has one atom in each repeat of the bare film, or 5.9 per nm². It's perfectly ordered, so it changes the bands but scatters nothing. Its atoms lie 3.3 Å apart, in rows that are 5.1 Å apart and run at 0° to [010] and 90° to [100]. r²SCAN's relaxation has 0.1 eV of smearing, and k-points that span 40 Å or more. With those it also tried a start with parallel moments and one with mixed signs. No moment of 0.1 μB stayed that lowers the cell by 3 meV, so the final runs start with no spin. r²SCAN was also searched again with its final run's settings, from parallel and mixed moments, and the lowest settled state is taken if it's over 3 meV lower, in that method alone and with no further relaxation. The bare film, with which it's compared, is magnetic in r²SCAN.", "tests": "Our sums gave free electrons' exact conductance within 1% in one, two and three dimensions, but they can miscount at a node or a small gap, usually upwards, unless the mesh there is very fine. Several metals' bulk conductances are within about 1% of those that a second code, our DFT code, gave by another method, and CoSi's and CuAl2's within 3%. A finer mesh moved most tested bulks' by at most about 1%. In seven films, of Cu, Ru, Mo, NiAl, MoP, CoSi and NbAs, a cutoff of 600 eV, 5 Å more vacuum, denser k-points or a finer mesh for the bands moved r²SCAN's conductance by at most 1.1%, its excess energy by 0.4% and its work function by 0.03 eV (0.7%). ", "lab_check": "The conductance hasn't been checked against measurements. The work functions missed our check, on 24 clean faces of ten elements, in films of 1.5 nm or more, against Derry, Kern and Worth's recommended values (as arXiv:1902.07811 quotes them). On average r²SCAN's were 0.28 eV (5.9%) off, PBEsol's 0.20 eV (4.2%) and RPBE's 0.41 eV (8.7%), mostly too low, where our mark was 5%. Their changes between faces were 38 to 43% off, against a mark of 35%, though about 89% had the right sign.", "doubts": ["Some of these results are doubtful; see the notes after them."], "results": {"r²SCAN": {"ballistic_conductance_along": {"[010]": {"in_quanta_of_2e2_over_h_per_nm_of_width": 5.51, "per_area_of_the_cross_section_per_fOhm_m2": 0.511, "the_bulk's_per_fOhm_m2": 0.566, "over_the_bulk's": 0.903, "over_the_bare_film's": 0.87, "quanta_with_the_chemical_potential_shifted_by_eV": {"-0.2": 4.5, "-0.1": 4.73, "+0.1": 5.76, "+0.2": 5.83}, "conductivity_over_the_bulk's_if_all_states_had_one_lifetime": 0.666}, "[100]": {"in_quanta_of_2e2_over_h_per_nm_of_width": 4.75, "per_area_of_the_cross_section_per_fOhm_m2": 0.441, "the_bulk's_per_fOhm_m2": 0.647, "over_the_bulk's": 0.681, "over_the_bare_film's": 1.06, "quanta_with_the_chemical_potential_shifted_by_eV": {"-0.2": 4.1, "-0.1": 4.47, "+0.1": 4.95, "+0.2": 5.4}, "conductivity_over_the_bulk's_if_all_states_had_one_lifetime": 0.397}}, "density_of_states_at_the_chemical_potential_per_eV_and_atom_of_the_conductor": 0.359, "the_bulk's_density_of_states": 0.248, "mean_of_the_two_faces'_work_functions_eV": 4.94, "adsorption_energy_eV_per_atom": -3.11}, "PBEsol": {"lengths_scaled_by": 0.9976, "ballistic_conductance_along": {"[010]": {"in_quanta_of_2e2_over_h_per_nm_of_width": 5.7, "per_area_of_the_cross_section_per_fOhm_m2": 0.53, "the_bulk's_per_fOhm_m2": 0.577, "over_the_bulk's": 0.918, "over_the_bare_film's": 0.831, "quanta_with_the_chemical_potential_shifted_by_eV": {"-0.2": 4.45, "-0.1": 4.8, "+0.1": 6.01, "+0.2": 6.09}, "conductivity_over_the_bulk's_if_all_states_had_one_lifetime": 0.663}, "[100]": {"in_quanta_of_2e2_over_h_per_nm_of_width": 4.63, "per_area_of_the_cross_section_per_fOhm_m2": 0.43, "the_bulk's_per_fOhm_m2": 0.654, "over_the_bulk's": 0.658, "over_the_bare_film's": 0.879, "quanta_with_the_chemical_potential_shifted_by_eV": {"-0.2": 4.02, "-0.1": 4.37, "+0.1": 4.95, "+0.2": 5.65}, "conductivity_over_the_bulk's_if_all_states_had_one_lifetime": 0.379}}, "density_of_states_at_the_chemical_potential_per_eV_and_atom_of_the_conductor": 0.374, "the_bulk's_density_of_states": 0.258, "mean_of_the_two_faces'_work_functions_eV": 4.93, "adsorption_energy_eV_per_atom": -2.99}, "RPBE": {"lengths_scaled_by": 1.0158, "ballistic_conductance_along": {"[010]": {"in_quanta_of_2e2_over_h_per_nm_of_width": 5.7, "per_area_of_the_cross_section_per_fOhm_m2": 0.52, "the_bulk's_per_fOhm_m2": 0.563, "over_the_bulk's": 0.923, "over_the_bare_film's": 0.819, "quanta_with_the_chemical_potential_shifted_by_eV": {"-0.2": 4.4, "-0.1": 4.91, "+0.1": 6.17, "+0.2": 6.11}, "conductivity_over_the_bulk's_if_all_states_had_one_lifetime": 0.653}, "[100]": {"in_quanta_of_2e2_over_h_per_nm_of_width": 4.44, "per_area_of_the_cross_section_per_fOhm_m2": 0.405, "the_bulk's_per_fOhm_m2": 0.637, "over_the_bulk's": 0.636, "over_the_bare_film's": 0.823, "quanta_with_the_chemical_potential_shifted_by_eV": {"-0.2": 3.98, "-0.1": 4.27, "+0.1": 4.78, "+0.2": 5.71}, "conductivity_over_the_bulk's_if_all_states_had_one_lifetime": 0.356}}, "density_of_states_at_the_chemical_potential_per_eV_and_atom_of_the_conductor": 0.404, "the_bulk's_density_of_states": 0.276, "mean_of_the_two_faces'_work_functions_eV": 4.82, "adsorption_energy_eV_per_atom": -2.65}}, "agreement_on_the_conductance_per_area": {"[010]": {"range_across_methods_as_percent_of_their_mean": 4, "it_is": "below the bulk's in every method"}, "[100]": {"range_across_methods_as_percent_of_their_mean": 8, "it_is": "below the bulk's in every method"}}, "inside_the_film": {"about": "In r²SCAN. The shares of the conductance along [010] weigh each state by its projections on the atoms' spheres, which favour d orbitals.", "layers": 12, "spacings_of_the_top_layers_in_the_bulk_and_here_A": [[0.588, 0.57], [0.681, 0.602], [0.588, 0.601]], "the_cover": {"atoms_per_nm2": 5.9, "height_over_the_conductor's_highest_atom_A": 0.76, "bonds_within_1.25_times_its_shortest_A": {"Si": [1.6]}, "percent_of_the_conductance": 2.0}, "percent_of_the_conductance_by_layer_from_the_top": [["Si", 1.9], ["Ni", 10.3], ["Ni", 9.4], ["Si", 2.3], ["Si", 2.9], ["Ni", 13.7], ["Ni", 12.6], ["Si", 3.5], ["Si", 3.1], ["Ni", 14.0], ["Ni", 16.8], ["Si", 7.4]]}, "structure_in_r²SCAN": {"repeat_A": [[3.3378, 0.0, 0.0], [0.0, 5.1166, 0.0]], "currents'_directions": {"[010]": [1.0, 0.0, 0.0], "[100]": [0.0, -1.0, 0.0]}, "atoms_A": [["Si", 2.5, -1.675, 7.772], ["Ni", 4.169, -0.198, 8.182], ["Ni", 4.169, -2.709, 8.821], ["Si", 2.5, -4.277, 9.319], ["Si", 4.169, -1.028, 10.326], ["Ni", 2.5, -2.616, 10.907], ["Ni", 2.5, -0.039, 11.557], ["Si", 4.169, -3.563, 12.19], ["Si", 2.5, -1.705, 13.096], ["Ni", 4.169, -0.133, 13.697], ["Ni", 4.169, -2.641, 14.298], ["Si", 2.5, -4.459, 14.869], ["O", 2.5, 2.071, 15.629]]}, "notes_on_the_results": {"doubts": ["Of the bare film. It has moments in r²SCAN, unlike the bulk in these runs. r²SCAN tends to overestimate a metal's moments, so they may be too large or spurious.", "Of the bare film. Only r²SCAN's values are of a state with spin, as the other methods' final runs have none, which is part of their spread.", "Of the bare film. ", "Of the bare film. In r²SCAN two starts ended in different states of the spins. "]}, "run_times": ["r²SCAN relaxation of a bulk crystal, in VASP, 2 runs (8 atoms): 88 to 351 s each on 16 vCPUs (AMD EPYC).", "r²SCAN bands of a bulk crystal, in VASP (8 atoms): 718 s on 32 vCPUs (AMD EPYC).", "PBEsol relaxation of a bulk crystal, in VASP, which ended unfinished (8 atoms): 273 s on 16 vCPUs (AMD EPYC).", "PBEsol relaxation of a bulk crystal, in VASP (8 atoms): 122 s on 16 vCPUs (AMD EPYC).", "PBEsol bands of a bulk crystal, in VASP (8 atoms): 364 s on 32 vCPUs (AMD EPYC).", "RPBE relaxation of a bulk crystal, in VASP, which ended unfinished (8 atoms): 314 s on 16 vCPUs (AMD EPYC).", "RPBE relaxation of a bulk crystal, in VASP (8 atoms): 87 s on 16 vCPUs (AMD EPYC).", "RPBE bands of a bulk crystal, in VASP (8 atoms): 421 s on 32 vCPUs (AMD EPYC).", "PBEsol relaxation of a film, in VASP, 9 runs (12 to 13 atoms): 64 to 1,174 s each on 16 vCPUs (AMD EPYC, Intel Xeon).", "r²SCAN relaxation of a film, in VASP, 2 runs (12 to 13 atoms): 701 to 947 s each on 16 vCPUs (AMD EPYC).", "r²SCAN single point of a film, in VASP, 9 runs (12 to 13 atoms): 201 to 3,936 s each on 16 vCPUs (AMD EPYC, Intel Xeon).", "r²SCAN bands of a film, in VASP, 3 runs (12 to 13 atoms): 4,848 to 15,839 s each on 16 vCPUs (AMD EPYC, Intel Xeon).", "r²SCAN single point of a bulk crystal, in VASP (8 atoms): 356 s on 16 vCPUs (Intel Xeon).", "PBEsol bands of a film, in VASP, 2 runs (12 to 13 atoms): 2,393 to 2,452 s each on 16 vCPUs (AMD EPYC).", "PBEsol single point of a bulk crystal, in VASP (8 atoms): 287 s on 16 vCPUs (Intel Xeon).", "RPBE bands of a film, in VASP, 2 runs (12 to 13 atoms): 2,523 to 3,329 s each on 16 vCPUs (AMD EPYC, Intel Xeon).", "RPBE single point of a bulk crystal, in VASP (8 atoms): 151 s on 16 vCPUs (AMD EPYC).", "PBEsol relaxation of a film, in VASP, which ended unfinished, 2 runs (13 atoms): 1,492 to 1,804 s each on 16 vCPUs (AMD EPYC).", "r²SCAN relaxation of a molecule, in VASP, 2 runs (2 atoms): 24 to 63 s each on 16 vCPUs (AMD EPYC).", "r²SCAN single point of a molecule, in VASP (2 atoms): 34 s on 16 vCPUs (AMD EPYC).", "PBEsol single point of a film, in VASP (12 atoms): 181 s on 16 vCPUs (Intel Xeon).", "PBEsol relaxation of a molecule, in VASP, 2 runs (2 atoms): 14 to 30 s each on 16 vCPUs (AMD EPYC).", "PBEsol single point of a molecule, in VASP (2 atoms): 14 s on 16 vCPUs (AMD EPYC).", "RPBE single point of a film, in VASP (12 atoms): 103 s on 16 vCPUs (AMD EPYC).", "RPBE relaxation of a molecule, in VASP, 2 runs (2 atoms): 17 to 28 s each on 16 vCPUs (AMD EPYC).", "RPBE single point of a molecule, in VASP (2 atoms): 13 s on 16 vCPUs (AMD EPYC)."]}